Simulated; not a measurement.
{"formula": "Zr2PtZn16", "space_group": "R3m", "property": "plasma frequency and Fermi velocity", "method": {"name": "r²SCAN", "program": "The DFT code and BoltzTraP2 26.3.1", "known_error": "In our tests on 28 metals, its plasma frequencies missed the measured ones by 13% in the median and were mostly too high, most of all in the magnets Fe and FeSn, at 1.7 and 2.6 times the measured."}, "notes": ["BoltzTraP2 interpolated the bands from 1794 irreducible k-points. The sums over the Fermi surface are at 300 K, without spin–orbit coupling. The plasma frequency is Drude's, unscreened. All electrons are taken to have one mean free path λ, which isn't calculated. Correlations that make electrons heavier are left out."], "structure": {"cell": {"a": 8.703, "c": 12.784}, "sites": [["Zr", "3a", 0, 0, 0.0022], ["Zr", "3a", 0, 0, 0.3333], ["Pt", "3a", 0, 0, 0.5646], ["Zn", "3a", 0, 0, 0.7701], ["Zn", "9b", 0.1627, 0.8373, 0.15], ["Zn", "9b", 0.1669, 0.8331, 0.4998], ["Zn", "9b", 0.1738, 0.8262, 0.8494], ["Zn", "18c", 0.0363, 0.3691, 0.3321]], "relaxed_in": "r²SCAN", "starting_structure": "a calculated one from the Alexandria database"}, "values": {"plasma_frequency_eV": 3.65, "rms_fermi_velocity_1e5_m_per_s": 5.19, "resistivity_times_mean_free_path_1e-16_ohm_m2": 20.3, "lowest_plasma_frequency_eV": 3.51, "highest_plasma_frequency_eV": 3.71, "resistivity_times_mean_free_path_along_best_axis_1e-16_ohm_m2": 19.1, "resistivity_times_mean_free_path_along_worst_axis_1e-16_ohm_m2": 23.2}, "ground_state": {"method": "r²SCAN", "program": "dft", "energy_above_hull_meV_per_atom": 10, "magnetic_order": "none"}, "notes_on_the_results": {"notes": ["The plasma frequency is 3.71 eV in the ab plane and 3.51 along c, with a root mean square of 3.65. On their own k-mesh, these sums have 0.28 states per eV and atom at the Fermi level.", "The resistivity times λ is 19.1 × 10⁻¹⁶ Ω m² in the ab plane and 23.2 along c, with a harmonic mean of 20.3."]}, "run_times": {"this_property": ["r²SCAN single point with band energies, 10 runs (19 atoms, 175 k-points): from 17 s (bands at 98 k-points) to 3.7 min (bands at 663 k-points) on 16 vCPUs, summing to 17 min.", "BoltzTraP2, band interpolation and Boltzmann transport, 5 runs (19 atoms): from 3 s (4 bands, 44 irreducible k-points) to 19 s (6 bands, 1,794 irreducible k-points) on 4 vCPUs (Intel Xeon), summing to 35 s.", "Together these used 4.6 vCPU-hours."]}}